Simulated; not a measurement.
{"formula": "C14H18N2Ni2O14", "space_group": "P-1", "property": "relaxed structure and formation energy", "method": {"name": "r²SCAN+U+rVV10 (U = 2.4 eV on Ni)", "program": "dft", "known_error": "On molecular and organic crystals with hydrogen in our tests, none with a Hubbard U, it put 14 formation energies 0.1 eV per atom below their measured enthalpies, and made volumes 5% too small, on average. Its competing phases and elements may have used any of our builds. Put on one zero, their energies agreed within 0.13 meV per atom in nine of ten, but about one magnetic run in fifty ended in another state."}, "notes": ["The hull is built from a list of measured and predicted phases of these elements, in the same method. Most of those were relaxed by a learned potential and then loosely by DFT, which in a few left the potential's cell as it was.", "The energies of the metals with a U, and of O₂, F₂ and Cl₂, each have a shift that is fitted to measured formation enthalpies.", "The formation energy leaves out zero-point energy, which matters with so much hydrogen.", "An organic compound can lie far above the hull and still keep, since its bonds change only over high barriers.", "The groups are judged by their atoms' distances, and leave out bonds to metals.", "A label such as H1 counts that element's sites, in the structure's order.", "The formation energy is relative to N₂ molecules, H₂ molecules, Ni's fitted energy, graphite and O₂'s fitted energy.", "Our list of phases has no other structure of this formula, so none was compared.", "In our tests on oxides of divalent Mn or Ni, the gap in r²SCAN with a U was mostly too narrow, by up to 1.8 eV.", "r²SCAN+U+rVV10 can choose the wrong magnetic order, or give one to a crystal that really has none."], "values": {"formation_energy_eV_per_atom": -0.719, "energy_above_hull_meV_per_atom": 135, "band_gap_eV": 2.85, "gap_is_direct": true, "least_direct_gap_eV": 2.85, "density_g_per_cm3": 2.07, "volume_Å3_per_atom": 8.93, "magnetic_order": "antiferromagnetic", "kind_of_order_is_decided_in_this_method": true, "net_moment_μB_per_formula_unit": 0.0, "covalent_groups_of_non_metals_per_formula_unit": {"C4H4N2": 1, "H2O": 6, "C10H2O8": 1}, "dimensions_of_bonding": 2, "is_polar": false, "nearest_neighbours_Å": {"H–O": 0.97, "H–C": 1.08, "C–O": 1.25, "N–C": 1.33, "C–C": 1.38, "Ni–O": 2.02}, "neighbours": {"N": "2 C at 1.33 Å (118° apart) and 1 Ni at 2.05 Å", "H1, H4 and H6": "1 C at 1.08 to 1.09 Å", "H2": "1 O at 0.97 Å, facing 1 O at 2.01 Å (O–H···O 169°)", "H3, H5 and H9": "1 O at 0.99 to 1.00 Å, facing 1 O at 1.63 to 1.72 Å (O–H···O 162 to 172°)", "H7 and H8": "1 O at 0.98 Å, facing 1 O at 1.77 to 1.80 Å (O–H···O 173 to 176°)", "Ni": "5 O (2 at 2.02, 1 at 2.05 and 2 at 2.13 Å) and 1 N at 2.05 Å [NiO₅N octahedron, angles 62 to 103°]", "C1 and C4": "1 H at 1.08 to 1.09 Å, 1 N at 1.33 Å and 1 C at 1.38 Å (N–C–C 121°)", "C2 and C3": "3 C at 1.39 to 1.50 Å", "C5": "1 H at 1.08 Å and 2 C at 1.39 Å (C–C–C 121°)", "C6 and C7": "2 O at 1.25 to 1.27 Å (120 to 126° apart) and 1 C at 1.49 to 1.50 Å", "O1": "1 C at 1.25 Å", "O2, O4 and O7": "1 C at 1.26 to 1.27 Å and 1 Ni at 2.02 to 2.13 Å (C–O–Ni 88 to 126°)", "O3": "2 H at 0.97 and 0.98 Å (105° apart)", "O5 and O6": "2 H at 0.98 to 1.00 Å (108 to 109° apart) and 1 Ni at 2.02 to 2.05 Å"}, "lowest_mixture_of_other_formulas": [{"formula": "(NH4)2CO3·H2O", "space_group": "Pnma", "share_of_atoms": 0.34, "formation_energy_eV_per_atom": -0.868, "structure_is_from": "OQMD"}, {"formula": "H2O", "space_group": "R-3", "share_of_atoms": 0.24, "formation_energy_eV_per_atom": -1.085, "structure_is_from": "the Materials Project"}, {"formula": "C", "share_of_atoms": 0.22}, {"formula": "NiCO3", "space_group": "R-3c", "share_of_atoms": 0.2, "formation_energy_eV_per_atom": -1.495, "structure_is_from": "the Materials Project"}], "energy_above_that_mixture_meV_per_atom": 135}, "structure": {"cell": {"a": 7.171, "b": 7.906, "c": 9.242, "alpha": 97.19, "beta": 101.98, "gamma": 115.99}, "sites": [["N", "2i", 0.1719, 0.0687, 0.44], ["H", "2i", 0.0025, 0.1868, 0.7293], ["H", "2i", 0.1885, 0.0228, 0.8951], ["H", "2i", 0.2263, 0.6956, 0.5318], ["H", "2i", 0.3165, 0.315, 0.6188], ["H", "2i", 0.3183, 0.5952, 0.4225], ["H", "2i", 0.3356, 0.4921, 0.985], ["H", "2i", 0.3861, 0.8516, 0.3397], ["H", "2i", 0.4197, 0.1674, 1.0011], ["H", "2i", 0.5011, 0.9236, 0.2113], ["Ni", "2i", 0.3967, 0.1798, 0.3251], ["C", "2i", 0.0019, 0.1046, 0.6261], ["C", "2i", 0.0897, 0.4183, 0.0998], ["C", "2i", 0.1015, 0.5789, 0.8928], ["C", "2i", 0.1747, 0.1742, 0.5658], ["C", "2i", 0.1891, 0.4965, 0.9928], ["C", "2i", 0.1892, 0.3241, 0.1968], ["C", "2i", 0.2095, 0.6597, 0.7769], ["O", "2i", 0.0983, 0.6737, 0.6601], ["O", "2i", 0.1329, 0.148, 0.1476], ["O", "2i", 0.3368, 0.1021, 0.8943], ["O", "2i", 0.3426, 0.424, 0.3194], ["O", "2i", 0.3449, 0.721, 0.4825], ["O", "2i", 0.391, 0.9235, 0.2603], ["O", "2i", 0.4096, 0.7054, 0.806]], "relaxed_in": "r²SCAN+U+rVV10 (U = 2.4 eV on Ni)", "before_relaxation": {"source": "a measured one from the Crystallography Open Database", "space_group": "P-1", "cell": {"a": 7.2, "b": 8.032, "c": 9.374, "alpha": 96.17, "beta": 101.87, "gamma": 116.24}, "sites": [["N", "2i", 0.1699, 0.0734, 0.4376], ["H", "2i", 0.0065, 0.1707, 0.7097], ["H", "2i", 0.222, 0.021, 0.911], ["H", "2i", 0.242, 0.689, 0.519], ["H", "2i", 0.2851, 0.2941, 0.6068], ["H", "2i", 0.309, 0.607, 0.433], ["H", "2i", 0.3097, 0.4895, 0.984], ["H", "2i", 0.38, 0.865, 0.331], ["H", "2i", 0.418, 0.163, 0.983], ["H", "2i", 0.48, 0.924, 0.221], ["Ni", "2i", 0.3989, 0.1878, 0.3244], ["C", "2i", 0.0016, 0.0989, 0.6229], ["C", "2i", 0.0902, 0.419, 0.098], ["C", "2i", 0.0995, 0.5759, 0.8913], ["C", "2i", 0.1698, 0.1733, 0.5618], ["C", "2i", 0.1847, 0.4939, 0.9905], ["C", "2i", 0.1931, 0.3284, 0.1952], ["C", "2i", 0.2056, 0.6545, 0.7753], ["O", "2i", 0.0963, 0.6653, 0.6597], ["O", "2i", 0.1401, 0.1576, 0.1483], ["O", "2i", 0.3406, 0.0949, 0.8959], ["O", "2i", 0.3418, 0.425, 0.3149], ["O", "2i", 0.3494, 0.7163, 0.4853], ["O", "2i", 0.3983, 0.9368, 0.2691], ["O", "2i", 0.4044, 0.7005, 0.8036]]}}, "measured": ["Measured at 298 K: a = 7.200 Å, b = 8.032 Å, c = 9.374 Å, α = 96.17°, β = 101.87° and γ = 116.24° (Yang et al., Acta Crystallographica E, 2003; COD 2202349). The relaxed volume is 3.6% smaller. In the measured cell, the relaxed fractional coordinates put every atom but H within 0.12 Å of its measured place, and every H within 0.27 Å. A measured place of H is often rough, above all where it was found with X-rays, which hardly see H and put it too near the atom that it is bonded to."], "notes_on_the_results": {"notes": ["DFT reaches this structure both by itself and after a learned potential has taken the relaxation's first steps. No distortion of lower symmetry was looked for, except any that an order of spins or orbitals brings, so the crystal may be unstable against one.", "The lowest orders that were compared lie within 1 meV per magnetic atom of each other, so in this method the crystal would order only below about 10 K, if at all, unless other pairs of spins couple more strongly.", "The strongest bonds, judged by their lengths, form layers and separate H₂O groups, and the shortest contact between those is H–O at 1.65 Å. That joins two of one kind of part, and not parts of different kinds. Between atoms other than H it is O–O at 2.62 Å.", "Occupations of the d shells' natural orbitals, out of 1 for each spin, with U = 2.4 eV on Ni: Ni, majority 1.00 × 4, 0.99 and minority 1.00, 0.99 × 2, 0.16, 0.13.", "The band gap is direct, at the zone-boundary point k = (0, 0.5, −0.5). Here k is in the reciprocal axes of the conventional cell."]}, "run_times": {"relaxation_and_ground_state": ["The learned potential PET-OMat, first guess at the structure, which DFT may not use (50 atoms): 23 s on 4 vCPUs (AMD EPYC).", "r²SCAN+U+rVV10 single point, 25 runs: from 8 s (50 atoms, 18 k-points, light settings) to 43 s (100 atoms, 12 k-points, spin-polarised, light settings) on 16 vCPUs (Intel Xeon), summing to 7.6 min.", "r²SCAN+U+rVV10 relaxation, 4 runs (50 atoms, spin-polarised): from 46 s (18 k-points, 10 steps) to 2.1 min (100 k-points, 2 steps) on 16 vCPUs (Intel Xeon), summing to 5.8 min.", "r²SCAN+U+rVV10 single point with band energies, 3 runs (50 atoms, 100 k-points, spin-polarised): from 2.0 min (bands at 30 k-points) to 2.8 min (bands at 93 k-points) on 16 vCPUs (Intel Xeon), summing to 7.2 min.", "Together these used 5.5 vCPU-hours."]}}